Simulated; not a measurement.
{"formula": "Pd5Cu2Au", "space_group": "Immm", "property": "plasma frequency and Fermi velocity", "method": {"name": "r²SCAN", "program": "The DFT code and BoltzTraP2 26.3.1", "known_error": "In our tests on 28 metals, its plasma frequencies missed the measured ones by 13% in the median and were mostly too high, most of all in the magnets Fe and FeSn, at 1.7 and 2.6 times the measured."}, "notes": ["BoltzTraP2 interpolated the bands from 2106 irreducible k-points. The sums over the Fermi surface are at 300 K, without spin–orbit coupling. The plasma frequency is Drude's, unscreened. All electrons are taken to have one mean free path λ, which isn't calculated. Correlations that make electrons heavier are left out."], "structure": {"cell": {"a": 2.709, "b": 8.454, "c": 10.183}, "sites": [["Pd", "2a", 0, 0, 0], ["Pd", "8l", 0, 0.2662, 0.367], ["Cu", "4i", 0, 0, 0.2533], ["Au", "2d", 0.5, 0, 0.5]], "relaxed_in": "r²SCAN", "starting_structure": "a calculated one from the Alexandria database"}, "values": {"plasma_frequency_eV": 4.37, "rms_fermi_velocity_1e5_m_per_s": 3.4, "resistivity_times_mean_free_path_1e-16_ohm_m2": 10.2, "lowest_plasma_frequency_eV": 3.48, "highest_plasma_frequency_eV": 5.65, "resistivity_times_mean_free_path_along_best_axis_1e-16_ohm_m2": 6.53, "resistivity_times_mean_free_path_along_worst_axis_1e-16_ohm_m2": 15.1}, "ground_state": {"method": "r²SCAN", "program": "dft", "energy_above_hull_meV_per_atom": 62, "magnetic_order": "none"}, "notes_on_the_results": {"notes": ["The plasma frequency is 5.65 eV along a, 3.64 along b and 3.48 along c, with a root mean square of 4.37. On their own k-mesh, these sums have 0.92 states per eV and atom at the Fermi level.", "The resistivity times λ is 6.53 × 10⁻¹⁶ Ω m² along a, 13.2 along c and 15.1 along b, with a harmonic mean of 10.2."]}, "run_times": {"this_property": ["r²SCAN single point with band energies (8 atoms, 375 k-points, bands at 121 k-points): 21 s on 4 vCPUs (Intel Xeon).", "r²SCAN single point with band energies, 8 runs (8 atoms, 375 k-points): from 8 s (bands at 282 k-points) to 28 s (bands at 320 k-points) on 16 vCPUs, summing to 2.5 min.", "BoltzTraP2, band interpolation and Boltzmann transport, 4 runs (8 atoms): from 12 s (10 bands, 121 irreducible k-points) to 36 s (12 bands, 2,106 irreducible k-points) on 4 vCPUs (Intel Xeon), summing to 80 s.", "Together these used 46 vCPU-minutes."]}}